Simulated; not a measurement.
{"series": "Responses to fields and strains: Hf0.5Zr0.5O2 with n Mg on cation sites and n anion vacancies, in a cell of 32 formula units, as a (001) film at +2% strain", "what_changes": "the number n", "about": "These values are gathered from the members' own records, and the series may have further members that aren't given here. A pair of members is compared in the methods that have both. The methods disagree on it if two put it in opposite orders, each by more than any stated margin, and it's otherwise too close to tell if one is within that margin. Signs are counted likewise. A percentage is null where the mean size is within the margin. Agreement between methods doesn't show that they're right.", "quantities": [{"quantity": "the polar phase's static permittivity normal to the film", "methods_and_checks": ["DFT, for one domain at 0 K, from structures that the learned potential PET-MAD proposed. Each functional has its own relaxations. Against measurements, the static permittivity of stress-free cells in r²SCAN+rVV10 had errors of −31 to +145% (8 values) in HfO2 and its alloys and −11 to +27% (6 values) in ZrO2 and its alloys."], "members": [{"member": "n = 0 (Hf16Zr16O64)", "r²SCAN+rVV10": 25.7, "r²SCAN": 26.9, "PBEsol": 26.7, "LDA": 24.6}, {"member": "n = 1 (Zr16Hf15MgO63)", "r²SCAN+rVV10": 26.3, "r²SCAN": 27.5, "PBEsol": 27.2, "LDA": 25.1}, {"member": "n = 2 (Hf15Zr15Mg2O62)", "r²SCAN+rVV10": 27.0, "r²SCAN": 28.1, "PBEsol": 27.8, "LDA": 25.9}], "agreement": {"margin": 0.3, "all methods": {"on_each_member's_sign": {"agree": 3, "disagree": 0}, "on_each_pair's_order": {"agree": 3, "disagree": 0}}, "r²SCAN against r²SCAN+rVV10": {"on_each_member's_sign": {"agree": 3, "disagree": 0}, "on_each_pair's_order": {"agree": 3, "disagree": 0}, "mean_difference": 1.17, "mean_absolute_difference_as_percent_of_the_mean_size": 4.4, "mean_absolute_difference_in_changes_between_members_as_percent_of_their_mean_size": 7.7}, "PBEsol against r²SCAN+rVV10": {"on_each_member's_sign": {"agree": 3, "disagree": 0}, "on_each_pair's_order": {"agree": 3, "disagree": 0}, "mean_difference": 0.9, "mean_absolute_difference_as_percent_of_the_mean_size": 3.4, "mean_absolute_difference_in_changes_between_members_as_percent_of_their_mean_size": 15.4}, "LDA against r²SCAN+rVV10": {"on_each_member's_sign": {"agree": 3, "disagree": 0}, "on_each_pair's_order": {"agree": 3, "disagree": 0}, "mean_difference": -1.13, "mean_absolute_difference_as_percent_of_the_mean_size": 4.3, "mean_absolute_difference_in_changes_between_members_as_percent_of_their_mean_size": 7.7}}}, {"quantity": "the polar phase's e33, in C/m²", "methods_and_checks": ["DFT, for one domain at 0 K, from structures that the learned potential PET-MAD proposed. Each functional has its own relaxations. Signs are for an axis along the polarisation, as counted from the fluorite structure. This quantity wasn't checked against measurements in HfO2 or ZrO2."], "members": [{"member": "n = 0 (Hf16Zr16O64)", "r²SCAN+rVV10": -2.15, "r²SCAN": -2.11, "PBEsol": -2.08, "LDA": -2.17}, {"member": "n = 1 (Zr16Hf15MgO63)", "r²SCAN+rVV10": -1.98, "r²SCAN": -1.94, "PBEsol": -1.91, "LDA": -2.01}, {"member": "n = 2 (Hf15Zr15Mg2O62)", "r²SCAN": -1.39, "PBEsol": -1.38, "LDA": -1.45}]}, {"quantity": "the polar phase's d33 with its plane clamped, in pm/V", "methods_and_checks": ["DFT, for one domain at 0 K, from structures that the learned potential PET-MAD proposed. Each functional has its own relaxations. Signs are for an axis along the polarisation, as counted from the fluorite structure. This quantity wasn't checked against measurements in HfO2 or ZrO2."], "members": [{"member": "n = 0 (Hf16Zr16O64)", "r²SCAN+rVV10": -6.04, "r²SCAN": -5.87, "PBEsol": -6.06, "LDA": -6.19}, {"member": "n = 1 (Zr16Hf15MgO63)", "r²SCAN+rVV10": -5.59, "r²SCAN": -5.52, "PBEsol": -5.66, "LDA": -5.75}, {"member": "n = 2 (Hf15Zr15Mg2O62)", "r²SCAN": -3.91, "PBEsol": -4.02, "LDA": -4.05}]}, {"quantity": "the monoclinic phase's static permittivity normal to the film, with its long axis (when stress-free) in the film's plane and its twofold axis in the film's plane", "methods_and_checks": ["DFT, for one domain at 0 K, from structures that the learned potential PET-MAD proposed. Each functional has its own relaxations. Against measurements, the static permittivity of stress-free cells in r²SCAN+rVV10 had errors of −31 to +145% (8 values) in HfO2 and its alloys and −11 to +27% (6 values) in ZrO2 and its alloys."], "members": [{"member": "n = 0 (Hf16Zr16O64)", "r²SCAN+rVV10": 20.9, "r²SCAN": 21.4, "PBEsol": 22.1, "LDA": 21.0}, {"member": "n = 1 (Zr16Hf15MgO63)", "r²SCAN+rVV10": 20.4, "r²SCAN": 20.8, "PBEsol": 21.5, "LDA": 20.4}, {"member": "n = 2 (Hf15Zr15Mg2O62)", "r²SCAN+rVV10": 19.3, "r²SCAN": 19.7, "PBEsol": 20.3, "LDA": 19.3}], "agreement": {"margin": 0.2, "all methods": {"on_each_member's_sign": {"agree": 3, "disagree": 0}, "on_each_pair's_order": {"agree": 3, "disagree": 0}}, "r²SCAN against r²SCAN+rVV10": {"on_each_member's_sign": {"agree": 3, "disagree": 0}, "on_each_pair's_order": {"agree": 3, "disagree": 0}, "mean_difference": 0.433, "mean_absolute_difference_as_percent_of_the_mean_size": 2.1, "mean_absolute_difference_in_changes_between_members_as_percent_of_their_mean_size": 6.3}, "PBEsol against r²SCAN+rVV10": {"on_each_member's_sign": {"agree": 3, "disagree": 0}, "on_each_pair's_order": {"agree": 3, "disagree": 0}, "mean_difference": 1.1, "mean_absolute_difference_as_percent_of_the_mean_size": 5.4, "mean_absolute_difference_in_changes_between_members_as_percent_of_their_mean_size": 12.5}, "LDA against r²SCAN+rVV10": {"on_each_member's_sign": {"agree": 3, "disagree": 0}, "on_each_pair's_order": {"agree": 3, "disagree": 0}, "mean_difference": 0.0333, "mean_absolute_difference_as_percent_of_the_mean_size": 0.2, "mean_absolute_difference_in_changes_between_members_as_percent_of_their_mean_size": 6.3}}}]}